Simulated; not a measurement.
{"reaction": "MoO2I2 + NH3 → MoO2I(NH2) + HI", "what": "Exchange of I in diiododioxomolybdenum with NH3, in the gas", "ligands": {"NH2": "amido"}, "about": "Each species is calculated as one uncharged molecule in vacuum, in its lowest form found, whatever its form in a real solid, liquid or vapour. Molecules are chosen to fill series, and some have never been made.", "series": ["Exchange of X in MoO2X2 with NH3, in the gas", "Exchange of I in MoO2I2 with a co-reactant, in the gas"], "method": {"program": "The DFT code, in Gaussian basis sets, with all electrons and scalar relativity (X2C).", "structures": "Shapes, conformers and spins were searched with the learned potential OrbMol-v2. The lowest few of each spin were then relaxed in PBE0-D3(BJ), which also gave the harmonic vibrations. That used x2c-TZVPPall on C and H, and the energies' basis on other atoms.", "energies": "Single points on those structures, each with a search for lower electronic states, in x2c-TZVPPall (quadruple zeta from K on) with added diffuse functions, and with no counterpoise correction. Open shells are unrestricted, and so is a singlet where that lowers it. Each species has the spin that is lowest in ωB97M-V, which is the main method. ωB97M(2) is a double hybrid.", "CCSD(T)": "On restricted Hartree–Fock orbitals, in x2c-TZVPPall, plus MP2's change on going to x2c-QZVPPall with added diffuse functions. Hf to Hg instead have cc-pwCVTZ-PP and cc-pwCVQZ-PP, with core potentials. The valence is correlated, with any shells just under it, and the rest is frozen. It isn't extrapolated to a complete basis.", "thermal_terms": "An ideal gas at 1 bar, of rigid rotors with PBE0-D3(BJ)'s unscaled harmonic vibrations. The entropy of modes under about 100 cm⁻¹ is damped by Grimme's formula. Only one conformer counts, so entropies and free energies of floppy molecules are rough. All the methods share these terms, and the spin–orbit shift.", "charges_and_bond_orders": "Intrinsic charges and spin populations come from the DFT code's own form of intrinsic atomic orbitals, and bond orders are Wiberg–Mayer indices in similar orbitals.", "spin_orbit_coupling": "Its shift is that of self-consistent two-component PBE0, in a triple-zeta basis with spin–orbit core potentials on heavy atoms. A light degenerate radical has its first-order lowering instead, and a free F, Cl or Br atom has its hydride's shift plus that lowering (an atom's from the DFT code's built-in PBE atom)."}, "check_against_measurements": "This reaction counts as unchecked, as the check had too few cases like it. On 30 measured exchange enthalpies (nearly all the mean, per ligand, of replacing all of a centre's halides, methyls or hydrides with HF or water), ωB97M-V is off by a mean of 5 kJ/mol (11%), and passes the marks that were set beforehand.", "check_of_the_search": "Of 139 random reactions that were searched again, with 2.5 times the effort and other random starts, 0 of 263 species and 2 of 32 saddles came out over 4 kJ/mol lower. The largest fall in a barrier was 41 kJ/mol (13%). The reaction enthalpies moved by a mean of 0.1 kJ/mol (0.04%). That leaves out 1 whose repeat hadn't ended.", "products_less_reactants": {"enthalpy_at_298_K_kJ_per_mol": {"ωB97M-V": 38.5, "PBE0-D3(BJ)": 48.6, "r²SCAN-D4": 48.7, "ωB97M(2)": 58.2, "CCSD(T)": 50.2}, "agreement": "The 5 values agree on its sign. They span 20 kJ/mol, or 51% of ωB97M-V's.", "its_parts_kJ_per_mol": {"ωB97M-V electronic energy": 49.9, "spin–orbit shift": 1.1, "PBE0-D3(BJ) zero-point energy": -11.4, "heating to 298 K": -1.1}, "PBE0-D3(BJ)_entropy_at_298_K_J_per_mol_K": 3, "ωB97M-V_Gibbs_energy_at_1_bar_kJ_per_mol": {"298 K": 38, "500 K": 36, "700 K": 33}, "D3(BJ)_dispersion's_part_of_PBE0's_value_kJ_per_mol": 2.7}, "barrier": {"path": "One step, in the reactant's spin, in which one molecule of the co-reactant binds to the centre, and passes a hydrogen to the leaving ligand's donor atom. No other mechanism was searched, and one may be faster. Any complex of the two reactants isn't calculated here. Where a Lewis acid meets a base such as NH3 or H2O, the barrier from their complex can be higher by 100 kJ/mol or more.", "no_result": "The learned potential OrbMol-v2 found a saddle point, but neither PBE0-D3(BJ) nor ωB97M-V gave one from it that joins these reactants and products. That doesn't show that there is none."}, "species": [{"species": "MoO2I2", "name": "diiododioxomolybdenum", "formula": "I2MoO2", "spin": "singlet", "starts_relaxed": {"by the learned potential": 16, "by DFT, until clearly higher": 3}, "in_PBE0-D3(BJ)": {"bonds_to_the_centre": [{"ligand": "O", "count": 2, "distances_Å": {"Mo–O": 1.662}, "bond_order": 1.87, "relaxed_force_constant_N_per_m": 859, "ligand's_intrinsic_charge_e": -0.46}, {"ligand": "I", "count": 2, "distances_Å": {"Mo–I": 2.599}, "bond_order": 0.93, "relaxed_force_constant_N_per_m": 194, "ligand's_intrinsic_charge_e": -0.23}], "angles_degrees": {"I–Mo–I": [111], "I–Mo–O": [109], "O–Mo–O": [108]}, "centre's_charge_e": {"intrinsic": 1.37, "Bader": 2.2}, "dipole_moment_D": 1.8, "highest_filled_level_eV": -8.28, "orbital_gap_eV": 4.35, "zero_point_energy_kJ_per_mol": 21.2, "entropy_at_298_K_J_per_mol_K": 374, "strongest_harmonic_infrared_bands_[cm⁻¹,km/mol]": [[209, 4], [312, 65], [379, 2], [1023, 149], [1062, 146]], "atoms_Å": "Mo 0.000 0.000 0.000; O 1.227 -0.887 -0.685; O 0.528 1.570 0.131; I -0.523 -0.934 2.368; I -2.092 -0.084 -1.540"}}, {"species": "NH3", "name": "ammonia", "formula": "H3N", "smiles": "N", "spin": "singlet"}, {"species": "MoO2I(NH2)", "name": "amidoiododioxomolybdenum", "formula": "H2IMoNO2", "spin": "singlet", "starts_relaxed": {"by the learned potential": 24, "by DFT, until clearly higher": 3}, "in_PBE0-D3(BJ)": {"bonds_to_the_centre": [{"ligand": "O", "count": 2, "distances_Å": {"Mo–O": 1.671}, "bond_order": 1.82, "relaxed_force_constant_N_per_m": 841, "ligand's_intrinsic_charge_e": -0.52}, {"ligand": "I", "count": 1, "distances_Å": {"Mo–I": 2.628}, "bond_order": 0.85, "relaxed_force_constant_N_per_m": 181, "ligand's_intrinsic_charge_e": -0.3}, {"ligand": "NH2", "count": 1, "distances_Å": {"Mo–N": 1.915}, "bond_order": 1.03, "relaxed_force_constant_N_per_m": 403, "ligand's_intrinsic_charge_e": -0.21}], "angles_degrees": {"I–Mo–N": [110], "I–Mo–O": [109], "N–Mo–O": [109], "O–Mo–O": [111]}, "centre's_charge_e": {"intrinsic": 1.55, "Bader": 2.4}, "dipole_moment_D": 3.76, "highest_filled_level_eV": -7.94, "orbital_gap_eV": 5.18, "zero_point_energy_kJ_per_mol": 86.4, "entropy_at_298_K_J_per_mol_K": 363, "strongest_harmonic_infrared_bands_[cm⁻¹,km/mol]": [[494, 152], [725, 96], [1022, 205], [1054, 125], [3575, 135]], "atoms_Å": "Mo 0.000 0.000 0.000; O -0.196 -1.558 -0.573; O -1.428 0.862 -0.106; I 0.755 -0.101 2.515; N 1.344 0.884 -1.040; H 1.309 1.864 -1.279; H 2.054 0.397 -1.565"}}, {"species": "HI", "name": "hydrogen iodide", "formula": "HI", "smiles": "I", "spin": "singlet"}], "run_times": ["search over shapes, conformers and spins, with the learned potential OrbMol-v2, 4 runs (2 to 7 atoms): 10 to 23 s each on 4 vCPUs (AMD EPYC, Intel Xeon).", "PBE0-D3(BJ) relaxations and vibrations, in the DFT code, 4 runs (2 to 7 atoms): 7 to 450 s each on 4 vCPUs (AMD EPYC).", "single points in four functionals, with PBE0's charges and bond orders, in the DFT code, 4 runs (2 to 7 atoms): 8 to 104 s each on 4 vCPUs (AMD EPYC).", "PBE0 single points without and with spin–orbit coupling, in the DFT code, 4 runs (2 to 7 atoms): 3 to 9 s each on 4 vCPUs (AMD EPYC).", "CCSD(T) in a triple-zeta basis, and MP2 in a quadruple-zeta one, in the DFT code, 2 runs (5 to 7 atoms): 38 to 49 s each on 16 vCPUs (AMD EPYC).", "CCSD(T) in a triple-zeta basis, and MP2 in a quadruple-zeta one, in the DFT code, 2 runs (2 to 4 atoms): 3 s each on 4 vCPUs (AMD EPYC).", "search for the saddle point, with the learned potential OrbMol-v2 (9 atoms): 125 s on 4 vCPUs (AMD EPYC).", "PBE0-D3(BJ) saddle search and vibrations, in the DFT code (9 atoms): 1,239 s on 8 vCPUs (AMD EPYC).", "ωB97M-V saddle search, relaxations and vibrations, in the DFT code (9 atoms): 554 s on 16 vCPUs (AMD EPYC)."]}